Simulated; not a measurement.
{"material": "amorphous As₃₃Ge₃₂Te₃₅", "family": "selector and phase-change alloys", "design": {"base": "Te", "second": "As", "second_percent": 33, "third": "Ge", "third_percent": 32, "fourth": null, "fourth_percent": 0}, "nominal_atomic_percent": {"As": 33.0, "Ge": 32.0, "Te": 35.0}, "method": "One cell of this glass, which learned potentials quenched from the melt and DFT then relaxed. One cell's values scatter about the glass's. The melts were cooled under a load, which was chosen to bring six trial glasses near their measured densities. So fast a quench leaves more disorder than a real glass has, and the composition may really crystallise or unmix. VASP then calculated the cells in r²SCAN+rVV10 at one k-point, without spin. A cell counts as relaxed if no force is over 0.15 eV/Å. A learned potential proposes how the ions follow a strain or a field, and directions in which it slides are pinned. That can leave one cell's modulus a fifth too high. The moduli are Voigt's averages, an upper bound. Neighbours are counted within 0.4 Å of the sum of their covalent radii but not across four-membered rings, and their means are over the atoms. The mean bond length averages each kind of bond's median. The formation energy is from the elements' crystals and molecules, whose runs had their own cutoff and k-meshes, with no correction. The electrons' responses are plain r²SCAN's. The spectrum is of independent electrons on a finer mesh, with the empty bands raised by HSE06's shift. Tauc's line is fitted where α is 100,000 to 400,000 per cm. The index is at 1550 nm, from that spectrum alone. The index leaves out the defects' absorption, below the Tauc gap or under 0.25 eV in r²SCAN. A nearly gapless cell's index can be a fifth from the others'.", "check_against_measurements": {"summary": "Against measurements on chalcogenide films and glasses, this method's mean error, and its root-mean-square error in a change, were: density 3% low and 4% (32 cases, and 1 with no value); Young's modulus 14% low and 20% (32 cases); index 7% high and 11% (18 cases); dielectric constant κ 4% high and 24% (8 cases, and 2 with no value); Tauc gap 22% low and 29% (27 cases). Over amorphous materials of all sorts, they were 1% high and 2% for 50 bond lengths, and 1% high and 13% for 53 coordination numbers. Between like materials the Tauc gap did no better than predicting no change. There were too few cases to judge dielectric constant κ. No formation energy or thermal conductivity was compared.", "properties": {"density": {"bar": "met", "least_change_taken_as_resolved": "10%"}, "Young's modulus": {"bar": "missed, with an error in a change of 20%, against a bar of 13% and 44% for predicting no change", "least_change_taken_as_resolved": "22%"}, "refractive index": {"bar": "missed, with an error in a change of 11%, against a bar of 3.5% and 22% for predicting no change", "least_change_taken_as_resolved": "13%"}, "mean bond length": {"bar": "missed, with an error in a change of 2.7% among films, against a bar of 2% and 22% for predicting no change", "least_change_taken_as_resolved": "4%"}, "mean coordination number": {"bar": "missed, with an error in a change of 13% (15% among films), against a bar of 10% and 69% for predicting no change", "least_change_taken_as_resolved": "17%"}}, "failed": {"Tauc gap, between like materials": "an error in a change of 29%, against a bar of 9% and 24% for predicting no change"}}, "atoms_in_the_cell": {"As": 34, "Ge": 33, "Te": 36}, "density_g_per_cm3": 5.202, "youngs_modulus_gpa": 25.938, "mean_coordination": 2.99, "mean_bond_length_angstrom": 2.57, "formation_energy_ev_per_atom": 0.095, "refractive_index": 4.363, "tauc_gap_ev": 0.467, "bulk_modulus_gpa": 22.957, "shear_modulus_gpa": 9.887, "hse06_gap_between_levels_at_gamma_ev": 0.614, "failures": ["It gave no response to a field. Its gap in r²SCAN is under 0.25 eV, which is too narrow for a finite field."], "structure_from_the_learned_potential": {"cubic_cell_side_angstrom": 14.463, "positions_angstrom": {"As": [[8.965, 1.519, 0.285], [3.422, 13.469, 3.816], [11.649, 11.861, 5.472], [14.18, 13.452, 7.454], [14.057, 12.41, 5.199], [3.822, 11.262, 13.13], [9.266, 9.762, 12.991], [6.614, 0.348, 4.978], [9.272, 7.112, 8.372], [9.16, 0.481, 10.51], [3.744, 1.038, 2.372], [6.138, 11.401, 12.23], [0.585, 9.5, 0.052], [0.526, 3.98, 11.204], [5.575, 7.708, 5.572], [5.687, 8.287, 9.649], [11.476, 8.806, 1.696], [7.583, 3.068, 1.632], [12.646, 3.281, 4.23], [7.849, 3.991, 11.24], [5.715, 12.631, 4.343], [2.728, 10.61, 10.954], [6.946, 9.718, 5.967], [10.541, 1.89, 3.914], [5.707, 12.533, 8.692], [0.188, 8.889, 4.061], [11.127, 1.634, 1.534], [9.315, 3.555, 7.486], [13.969, 12.958, 1.493], [10.468, 4.765, 1.633], [9.069, 3.827, 3.464], [7.8, 8.018, 11.958], [3.416, 14.335, 0.203], [2.807, 11.161, 5.938]], "Ge": [[12.189, 11.95, 10.578], [10.401, 10.181, 10.81], [8.028, 5.044, 8.98], [5.069, 1.79, 6.269], [4.167, 9.104, 14.182], [13.433, 1.981, 10.906], [11.198, 7.252, 6.553], [4.478, 9.862, 2.033], [5.087, 10.612, 10.142], [5.789, 4.562, 7.94], [12.291, 5.718, 4.838], [2.836, 5.461, 14.272], [8.328, 1.452, 8.389], [6.104, 7.717, 13.721], [10.913, 6.754, 2.987], [7.563, 8.948, 8.246], [13.872, 8.212, 1.786], [1.027, 4.452, 3.106], [6.245, 1.088, 2.514], [5.203, 11.453, 6.494], [2.17, 13.225, 7.337], [11.186, 8.383, 13.741], [2.191, 7.797, 13.715], [1.147, 3.437, 7.039], [0.904, 0.069, 0.118], [11.609, 13.691, 1.399], [8.346, 5.348, 0.589], [1.78, 3.443, 13.262], [9.985, 2.736, 11.068], [8.725, 5.819, 12.622], [10.963, 7.872, 10.039], [13.172, 12.25, 12.878], [4.256, 7.863, 7.686]], "Te": [[2.578, 11.653, 2.094], [13.251, 2.075, 6.468], [3.437, 5.512, 8.477], [3.515, 5.084, 2.245], [11.301, 6.2, 12.125], [13.627, 11.046, 8.541], [3.575, 8.536, 4.12], [14.103, 0.072, 3.679], [13.989, 5.695, 1.208], [11.33, 3.855, 9.119], [0.232, 2.509, 0.699], [10.638, 12.917, 13.576], [5.711, 2.003, 8.895], [8.834, 11.079, 8.964], [8.7, 14.096, 6.573], [7.304, 7.541, 1.609], [10.252, 12.441, 3.315], [8.991, 7.354, 4.614], [1.837, 2.473, 9.486], [12.098, 9.302, 4.787], [13.376, 9.184, 12.501], [0.385, 14.335, 12.023], [11.73, 2.672, 12.944], [6.073, 13.925, 11.744], [3.844, 1.849, 12.974], [5.814, 4.116, 5.354], [2.494, 1.224, 5.999], [11.274, 14.068, 9.206], [6.896, 10.576, 2.3], [5.144, 5.399, 12.99], [7.597, 13.817, 1.085], [3.459, 13.636, 9.577], [0.394, 6.445, 5.129], [13.076, 7.503, 8.655], [2.282, 7.978, 11.137], [2.074, 9.339, 7.698]]}}, "structure_relaxed_by_dft": {"cubic_cell_side_angstrom": 14.494, "positions_angstrom": {"As": [[9.118, 1.587, 0.298], [3.407, 13.492, 3.796], [11.652, 11.997, 5.423], [14.182, 13.501, 7.519], [14.076, 12.583, 5.193], [3.961, 11.353, 13.117], [9.263, 9.842, 13.021], [6.676, 0.291, 4.998], [9.221, 7.055, 8.408], [9.145, 0.43, 10.56], [3.832, 1.074, 2.411], [6.262, 11.413, 12.205], [0.53, 9.54, 0.001], [0.535, 3.936, 11.115], [5.568, 7.596, 5.574], [5.694, 8.26, 9.63], [11.474, 8.863, 1.74], [7.573, 3.019, 1.639], [12.593, 3.438, 4.238], [7.843, 3.991, 11.352], [5.68, 12.644, 4.355], [2.809, 10.753, 10.956], [6.901, 9.631, 5.949], [10.522, 1.976, 4.009], [5.757, 12.507, 8.609], [0.309, 8.884, 3.904], [11.223, 1.7, 1.66], [9.293, 3.539, 7.558], [14.072, 13.068, 1.654], [10.429, 4.811, 1.613], [9.017, 3.882, 3.466], [7.824, 8.057, 11.978], [3.451, 14.361, 0.259], [2.727, 11.247, 5.994]], "Ge": [[12.174, 11.944, 10.567], [10.41, 10.138, 10.824], [7.991, 5.014, 9.064], [5.129, 1.647, 6.432], [4.222, 9.18, 14.195], [13.471, 1.94, 10.957], [11.025, 7.463, 6.526], [4.594, 9.864, 2.042], [5.157, 10.614, 10.121], [5.732, 4.551, 8.055], [12.217, 5.828, 4.945], [2.8, 5.515, 14.256], [8.304, 1.444, 8.475], [6.066, 7.71, 13.652], [10.918, 6.785, 3.01], [7.575, 8.912, 8.246], [13.848, 8.214, 1.725], [0.959, 4.443, 3.015], [6.343, 0.977, 2.442], [5.137, 11.387, 6.495], [2.155, 13.199, 7.546], [11.24, 8.537, 13.78], [2.216, 7.884, 13.749], [1.313, 3.418, 6.896], [0.928, 0.055, 0.142], [11.707, 13.777, 1.425], [8.311, 5.395, 0.565], [1.786, 3.481, 13.209], [9.971, 2.692, 11.156], [8.72, 5.865, 12.654], [10.959, 7.8, 10.084], [13.238, 12.214, 12.844], [4.224, 7.846, 7.697]], "Te": [[2.666, 11.647, 2.019], [13.336, 2.274, 6.474], [3.412, 5.523, 8.665], [3.476, 5.079, 2.199], [11.303, 6.229, 12.33], [13.595, 11.065, 8.507], [3.617, 8.58, 4.128], [14.146, 0.278, 3.746], [13.948, 5.701, 1.119], [11.314, 3.768, 9.191], [0.216, 2.519, 0.599], [10.77, 13.026, 13.597], [5.72, 2.033, 9.077], [8.901, 11.026, 8.923], [8.759, 14.134, 6.604], [7.12, 7.423, 1.567], [10.264, 12.555, 3.29], [8.917, 7.148, 4.634], [1.792, 2.389, 9.385], [12.402, 9.483, 5.096], [13.528, 8.924, 12.423], [0.383, 14.297, 12.049], [11.786, 2.649, 12.989], [6.078, 13.969, 11.772], [3.775, 1.794, 12.933], [5.761, 4.011, 5.475], [2.577, 1.037, 6.039], [11.247, 14.083, 9.164], [6.992, 10.701, 2.269], [5.08, 5.412, 12.904], [7.751, 13.858, 0.869], [3.663, 13.695, 9.738], [0.375, 6.499, 5.0], [13.063, 7.469, 8.708], [2.181, 8.146, 11.152], [2.071, 9.384, 7.754]]}}, "run_times": ["melt and quench on a learned NEP in LAMMPS, and an anneal on PET-MAD-S 1.6, 6 runs (97 to 103 atoms): 921 to 1,057 s each on 4 vCPUs (AMD EPYC, Intel Xeon).", "r²SCAN+rVV10 relaxation in VASP, 6 runs (97 to 103 atoms): 532 to 2,332 s each on 16 vCPUs (AMD EPYC).", "r²SCAN response to a field in VASP, with no result, 3 runs: 132 to 6,334 s each on 16 vCPUs (AMD EPYC).", "r²SCAN+rVV10 elastic constants in VASP, 6 runs (97 to 103 atoms): 963 to 1,426 s each on 16 vCPUs (AMD EPYC, Intel Xeon).", "HSE06 levels in VASP, 4 runs (97 to 103 atoms): 159 to 206 s each on 16 vCPUs (AMD EPYC, Intel Xeon).", "r²SCAN optical spectrum in VASP, 4 runs (97 to 103 atoms): 483 to 987 s each on 16 vCPUs (AMD EPYC).", "r²SCAN response to a field in VASP (97 atoms): 2,570 s on 16 vCPUs (AMD EPYC).", "r²SCAN+rVV10 force constants in VASP (97 atoms): 1,935 s on 16 vCPUs (AMD EPYC)."]}